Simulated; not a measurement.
{"formula": "Sc2MgPd9", "space_group": "P4/mmm", "property": "plasma frequency and Fermi velocity", "method": {"name": "r²SCAN", "program": "The DFT code and BoltzTraP2 26.3.1", "known_error": "In our tests on 28 metals, its plasma frequencies missed the measured ones by 13% in the median and were mostly too high, most of all in the magnets Fe and FeSn, at 1.7 and 2.6 times the measured."}, "notes": ["BoltzTraP2 interpolated the bands from 5000 irreducible k-points. The sums over the Fermi surface are at 300 K, without spin–orbit coupling. The plasma frequency is Drude's, unscreened. All electrons are taken to have one mean free path λ, which isn't calculated. Correlations that make electrons heavier are left out."], "values": {"plasma_frequency_eV": 4.52, "rms_fermi_velocity_1e5_m_per_s": 4.01, "resistivity_times_mean_free_path_1e-16_ohm_m2": 11.5, "lowest_plasma_frequency_eV": 3.72, "highest_plasma_frequency_eV": 4.86, "resistivity_times_mean_free_path_along_best_axis_1e-16_ohm_m2": 10.4, "resistivity_times_mean_free_path_along_worst_axis_1e-16_ohm_m2": 14.5}, "structure": {"cell": {"a": 3.959, "c": 11.894}, "sites": [["Sc", "2g", 0, 0, 0.3304], ["Mg", "1a", 0, 0, 0], ["Pd", "1c", 0.5, 0.5, 0], ["Pd", "2e", 0, 0.5, 0.5], ["Pd", "2h", 0.5, 0.5, 0.3336], ["Pd", "4i", 0, 0.5, 0.1656]], "relaxed_in": "r²SCAN", "starting_structure": "a calculated one from the Alexandria database"}, "ground_state": {"method": "r²SCAN", "program": "dft", "energy_above_hull_meV_per_atom": 4, "magnetic_order": "none"}, "notes_on_the_results": {"notes": ["The plasma frequency is 4.86 eV in the ab plane and 3.72 along c, with a root mean square of 4.52. On their own k-mesh, these sums have 0.76 states per eV and atom at the Fermi level.", "The resistivity times λ is 10.4 × 10⁻¹⁶ Ω m² in the ab plane and 14.5 along c, with a harmonic mean of 11.5."]}, "run_times": {"this_property": ["r²SCAN single point with band energies (12 atoms, 256 k-points, bands at 56 k-points): 22 s on 4 vCPUs (AMD EPYC).", "r²SCAN single point with band energies, 18 runs (12 atoms, 256 k-points): from 12 s (bands at 126 k-points) to 33 s (bands at 715 k-points) on 16 vCPUs (AMD EPYC), summing to 6.7 min.", "BoltzTraP2, band interpolation and Boltzmann transport, 5 runs (12 atoms, 9 bands): from 6 s (56 irreducible k-points) to 32 s (1,800 irreducible k-points) on 4 vCPUs (AMD EPYC), summing to 66 s.", "BoltzTraP2, band interpolation and Boltzmann transport (12 atoms, 9 bands, 5,000 irreducible k-points): 3.5 min on 32 vCPUs (AMD EPYC).", "Together these used 3.7 vCPU-hours."]}}